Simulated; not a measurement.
{"formula": "Sr2AlRuO6", "space_group": "R-3m", "property": "relaxed structure and formation energy", "method": {"name": "r²SCAN", "program": "dft", "known_error": "On oxides and halides in our tests, it missed measured formation enthalpies by 0.07 eV per atom and volumes by 1% on average. Its competing phases and elements may have used any of our builds. Put on one zero, their energies agreed within 0.13 meV per atom in nine of ten, but about one magnetic run in fifty ended in another state."}, "notes": ["A learned potential took the relaxation's first steps, and DFT finished it. No distortion of lower symmetry was looked for, except any that an order of spins or orbitals brings, so the crystal may be unstable against one.", "The hull is built from a list of measured and predicted phases of these elements, in the same method. Most of those were relaxed by a learned potential and then loosely by DFT, which in a few left the potential's cell as it was.", "In our tests the cohesive energies of 22 transition metals missed by 0.4 eV per atom on average, and a compound carries its elements' errors in proportion.", "A label such as Sr1 counts that element's sites, in the structure's order.", "The formation energy is relative to fcc Sr (ferromagnetic in r²SCAN, unlike the real metal; the moments lower that metal by about 8 meV per Sr atom), fcc Al, hcp Ru and O₂ molecules.", "The calculation leaves out spin–orbit coupling, which is strong on Ru, and can change or remove the moments, and with them the order and any gap.", "r²SCAN can choose the wrong magnetic order, or give one to a crystal that really has none."], "caution": "Some of these results are doubtful; see the notes after them.", "values": {"formation_energy_eV_per_atom": -2.56, "energy_above_hull_meV_per_atom": 55, "cohesive_energy_eV_per_atom": 5.61, "band_gap_eV": 1.2, "gap_is_direct": false, "least_direct_gap_eV": 1.25, "density_g_per_cm3": 5.51, "volume_Å3_per_atom": 12.04, "magnetic_order": "antiferromagnetic", "kind_of_order_is_decided_in_this_method": true, "net_moment_μB_per_formula_unit": 0.0, "dimensions_of_bonding": 3, "is_polar": false, "nearest_neighbours_Å": {"Al–O": 1.89, "Ru–O": 1.91, "Sr–O": 2.64}, "neighbours": {"Sr1": "12 O (6 at 2.76, 3 at 2.77 and 3 at 2.95 Å) [SrO₁₂ anticuboctahedron]", "Sr2": "12 O (3 at 2.64, 6 at 2.77 and 3 at 2.93 Å) [SrO₁₂ cuboctahedron]", "Al1 and Al2": "6 O at 1.89 to 1.90 Å [AlO₆ octahedron, angles 85 to 95°]", "Ru": "6 O (3 at 1.91 and 3 at 1.99 Å) [RuO₆ octahedron, angles 80 to 95°]", "O1 and O2": "1 Al at 1.89 to 1.90 Å, 1 Ru at 1.91 to 1.99 Å (Al–O–Ru 81 to 177°) and 4 Sr at 2.64 to 2.95 Å"}, "shortest_distances_of_other_pairs_Å": {"Al–Ru": 2.51, "Sr–Ru": 3.26, "Sr–Al": 3.33, "Sr–Sr": 3.76}, "lowest_mixture_of_other_formulas": [{"formula": "Sr4Ru2O9", "space_group": "P321", "share_of_atoms": 0.417, "formation_energy_eV_per_atom": -2.319, "structure_is_from": "the Materials Project"}, {"formula": "Sr2Al6O11", "space_group": "Pnnm", "share_of_atoms": 0.317, "formation_energy_eV_per_atom": -3.332, "structure_is_from": "the Materials Project"}, {"formula": "Sr5Ru4O15", "space_group": "P-3c1", "share_of_atoms": 0.267, "formation_energy_eV_per_atom": -2.084, "structure_is_by_analogy": true}], "energy_above_that_mixture_meV_per_atom": 17}, "structure": {"cell": {"a": 5.51, "c": 27.475}, "sites": [["Sr", "6c", 0, 0, 0.1303], ["Sr", "6c", 0, 0, 0.2835], ["Al", "3a", 0, 0, 0], ["Al", "3b", 0, 0, 0.5], ["Ru", "6c", 0, 0, 0.4085], ["O", "18h", 0.1552, 0.8448, 0.4568], ["O", "18h", 0.1627, 0.8373, 0.039]], "relaxed_in": "r²SCAN", "before_relaxation": {"source": "a calculated one from the Alexandria database", "space_group": "R-3m", "cell": {"a": 5.573, "c": 27.85}, "sites": [["Sr", "6c", 0, 0, 0.1296], ["Sr", "6c", 0, 0, 0.2832], ["Al", "3a", 0, 0, 0], ["Al", "3b", 0, 0, 0.5], ["Ru", "6c", 0, 0, 0.4089], ["O", "18h", 0.1558, 0.8442, 0.4571], ["O", "18h", 0.1617, 0.8383, 0.0393]]}}, "notes_on_the_results": {"notes": ["Through its 12 O, Sr1 shares faces with 7 Sr, 4 Al and 3 Ru, and corners with 9 Sr and 3 Ru. Through its 12 O, Sr2 shares faces with 7 Sr, 3 Al and 4 Ru, and corners with 9 Sr and 3 Al. Through its 6 O, Al1 shares faces with 8 Sr, and corners with 6 Ru. Through its 6 O, Al2 shares faces with 6 Sr and 2 Ru, and corners with 6 Sr. Through its 6 O, Ru shares faces with 7 Sr and 1 Al, and corners with 3 Sr and 3 Al.", "The crystal lies 55 meV per atom above another structure of this formula, one from Alexandria in space group Fm-3m. That structure has a formation energy of −2.615 eV per atom and 11.4 Å³ per atom, and is listed with 10 atoms in its primitive cell. On its own mesh of k-points, that structure's gap is 0.6 eV in r²SCAN (a full calculation may find another magnetic order, and a gap that differs by about 1 eV).", "The band gap is indirect, from the zone-boundary point k = (0.5, 0, 0.5) to the zone-boundary point k = (0, 0, 1.5). The least direct gap lies at the zone-boundary point k = (0.5, 0, 0.5). Here k is in the reciprocal axes of the conventional cell.", "Without a U, the gap in r²SCAN of a compound with moments on an open d shell can be several times too narrow."]}, "run_times": {"relaxation_and_ground_state": ["The learned potential PET-MAD, first guess at the structure, which DFT may not use (20 atoms): 21 s on 4 vCPUs (AMD EPYC).", "r²SCAN single point, 5 runs (20 atoms): from 8 s (32 k-points, spin-polarised) to 19 s (108 k-points, spin-polarised, light settings) on 4 vCPUs (AMD EPYC), summing to 63 s.", "r²SCAN single point, 11 runs (spin-polarised): from 6 s (40 atoms, 49 k-points, light settings) to 16 s (40 atoms, 98 k-points) on 16 vCPUs (AMD EPYC), summing to 2.1 min.", "r²SCAN relaxation, 3 runs (spin-polarised): from 11 s (20 atoms, 32 k-points, 5 steps) to 13 s (40 atoms, 16 k-points, 7 steps) on 16 vCPUs (AMD EPYC), summing to 37 s.", "r²SCAN single point with band energies, 2 runs (20 atoms, 196 k-points, spin-polarised): 15 s (bands at 8 k-points) and 20 s (bands at 36 k-points) on 16 vCPUs (AMD EPYC).", "Together these used 58 vCPU-minutes."]}}